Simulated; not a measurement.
{"formula": "CrP4", "space_group": "C2/c", "property": "relaxed structure and ground state", "method": {"name": "SCAN", "program": "VASP 6.6.1", "in_general": "The crystal is relaxed with density functional theory in VASP, a plane-wave PAW code, using SCAN, a meta-GGA functional, with spin. DFT starts from a learned potential's guess (PET-MAD or PET-OMat) where that lies near the starting structure, and from the starting structure too where the guess goes far. A few collinear magnetic orders are tried wherever a moment survives, and the relaxation keeps the starting symmetry unless such an order lowers it. All this is at 0 K, for perfectly ordered crystals, without zero-point energy, spin–orbit coupling, a Hubbard U or long-range dispersion forces. VASP gives the energies, forces and stresses, and our own optimiser moves the atoms and the cell, with the stress corrected for the finite cutoff."}, "caution": "Some of these results are doubtful; see the notes after them.", "structure": {"cell": {"a": 5.195, "b": 10.837, "c": 6.138, "beta": 112.93}, "sites": [["Cr", "4e", 0, 0.0801, 0.25], ["P", "8f", 0.227, 0.2644, 0.8145], ["P", "8f", 0.231, 0.4233, 0.324]], "relaxed_in": "SCAN", "starting_structure": "a calculated one from the Materials Project", "before_relaxation": {"space_group": "C2/c", "cell": {"a": 5.174, "b": 10.696, "c": 5.725, "beta": 110.62}, "sites": [["Cr", "4e", 0, 0.061, 0.25], ["P", "8f", 0.2263, 0.2801, 0.8097], ["P", "8f", 0.2274, 0.4114, 0.3226]]}}, "values": {"volume_Å3_per_atom": 15.91, "density_g_per_cm3": 3.67, "formation_energy_eV_per_atom": -0.308, "band_gap_eV": 0.0, "magnetic_order": "ferromagnetic", "net_spin_moment_μB_per_formula_unit": 2.0, "largest_atomic_spin_moment_μB": 1.96}, "notes_on_the_results": {"notes": ["Relaxed CrP₄: space group C2/c, 10 atoms in the primitive cell, 15.91 Å³ per atom, 3.67 g/cm³", "Neighbours: Cr has 6 P (2 at 2.33, 2 at 2.35 and 2 at 2.44 Å) [CrP₆ octahedron, angles 85 to 93°]. P1 has 3 P (1 at 2.18, 1 at 2.22 and 1 at 2.25 Å) and 1 Cr at 2.33 Å. P2 has 2 P at 2.21 and 2.25 Å and 2 Cr at 2.35 and 2.44 Å. The shortest Cr–Cr distance is 3.53 Å.", "Formation energy: −0.308 eV per atom, from antiferromagnetic bcc Cr (space group Im-3m) and black P (space group Cmce; measured enthalpies usually start from red P or else from white P, which lies higher).", "Magnetism: undecided, since the lowest states are too close to rank with confidence. One has opposed spins and no net moment, and the results here are for another, which is ferromagnetic, with a net moment of 2.00 μB per formula unit (μ₀M = 0.293 T). The moments within atomic spheres, whose radii are about 0.4 of each atom's shortest bond and so grow with it, are Cr 1.96 μB.", "No state is clearly lower than this one, of those found from 27 collinear starts. On one structure close to the final one, rougher runs with fewer k-points give the states these energies in meV per Cr, by the share of Cr–Cr pairs that are opposed: parallel, 0; none at 3.53 Å and half at 4.85 Å, +37; half at 3.53 Å and half at 4.85 Å, +50; none at 3.53 Å and all at 4.85 Å, +67; all at 3.53 Å and all at 4.85 Å, +68. With each relaxed and with the full k-points, the best other state (all at 3.53 Å and none at 4.85 Å) lies 0.1 meV per Cr lower. That is within these runs' error, and here parallel spins are shown. The list leaves out further states, from +78 up.", "Band gap (SCAN): none, so it is a metal. Its electrons could fill whole bands, but these overlap the next by at least 1.19 eV. The density of states at the Fermi level, averaged over about 0.1 eV, is 0.22 per eV per atom. Its spin polarisation is 100%, in favour of the minority spin. It is a half-metal: the majority spin has a gap of 1.16 eV, with the Fermi level 0.29 eV above the gap's lower edge."]}, "run_times": {"this_calculation": ["VASP, SCAN single point, 9 runs (10 atoms, light settings): from 1.8 min (80 k-points) to 49 min (36 k-points, spin-polarised) on 4 vCPUs (Intel Xeon), summing to 1.8 h.", "VASP, SCAN single point, 31 runs: from 2.4 min (10 atoms, 192 k-points) to 85 min (20 atoms, 90 k-points, spin-polarised, light settings) on 16 vCPUs, summing to 6.6 h.", "VASP, SCAN single point (20 atoms, 168 k-points, spin-polarised): 25 min on 32 vCPUs (AMD EPYC).", "The learned potential PET-OMat, finite-difference Hessian to precondition DFT's relaxation, 8 runs: from 11 s (20 atoms) to 18 s (10 atoms) on 4 vCPUs, summing to 97 s.", "VASP, SCAN relaxation, 5 runs: from 8.5 min (10 atoms, 80 k-points, 6 steps) to 45 min (20 atoms, 40 k-points, spin-polarised, 7 steps) on 16 vCPUs, summing to 2.7 h.", "VASP, SCAN relaxation, 3 runs (spin-polarised): from 25 min (10 atoms, 360 k-points, 5 steps) to 52 min (20 atoms, 75 k-points, 6 steps) on 32 vCPUs, summing to 2.0 h.", "VASP, SCAN single point with band energies (10 atoms, 360 k-points, bands at 432 k-points, spin-polarised): 35 min on 16 vCPUs (Intel Xeon).", "Together these used 244 vCPU-hours."]}}